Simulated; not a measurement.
{"formula": "ZnMnAs2O7", "space_group": "P2_1/c", "property": "band gap", "method": {"name": "HSE06, without phonons or spin–orbit coupling", "program": "dft", "known_error": "In our tests on eight chalcogenides of divalent manganese, HSE06 missed the measured gap by 0.3 eV on average, and was about 1 eV too narrow in the one oxide."}, "notes": ["Excitations within a partly filled d shell can absorb light far below this gap.", "Coordinates of k are in the reciprocal axes of the conventional cell.", "The remaining notes are on the crystal's structure and ground state.", "r²SCAN+U can choose the wrong magnetic order, or give one to a crystal that really has none."], "caution": "The crystal's structure or ground state is in some doubt; see the notes after the results.", "values": {"band_gap_eV": 3.1, "gap_type": "indirect", "valence_top_at": "zone-boundary point k = (0.5, 0, 0)", "conduction_bottom_at": "Γ", "least_direct_gap_eV": 3.17, "least_direct_gap_at": "Γ", "sizes_of_the_largest_moments_within_atomic_spheres_μB": {"Mn": 4.22}}, "structure": {"cell": {"a": 7.29, "b": 8.653, "c": 9.575, "beta": 116.89}, "sites": [["Zn", "4e", 0.2419, 0.0594, 0.1233], ["Mn", "4e", 0.2579, 0.0555, 0.6247], ["As", "4e", 0.0225, 0.74, 0.7154], ["As", "4e", 0.4816, 0.7465, 0.04], ["O", "4e", 0.0065, 0.5804, 0.6106], ["O", "4e", 0.1485, 0.2464, 0.7122], ["O", "4e", 0.0334, 0.598, 0.1243], ["O", "4e", 0.247, 0.7025, 0.8831], ["O", "4e", 0.3562, 0.2536, 0.5404], ["O", "4e", 0.4645, 0.5898, 0.626], ["O", "4e", 0.4948, 0.087, 0.3528]], "relaxed_in": "r²SCAN+U (U = 1.7 eV on Mn)", "starting_structure": "a calculated one from the Materials Project"}, "ground_state": {"method": "r²SCAN+U", "program": "dft", "energy_above_hull_meV_per_atom": 11, "band_gap_eV": 2.02, "magnetic_order": "antiferromagnetic"}, "notes_on_the_results": {"notes": ["The remaining notes are on the crystal's structure and ground state.", "The crystal's relaxation moved far from the starting structure."]}, "run_times": {"this_property": ["HSE06 single point with band energies (44 atoms, 20 k-points, bands at 6 k-points, spin-polarised): 1.7 min on 32 vCPUs (AMD EPYC)."]}}